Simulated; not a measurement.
{"property": "core-level binding energies and their shifts (XPS)", "surface": "Ru(0001), with a full layer of H in fcc hollows", "species": "Mo(NMe2)4 (tetrakis(dimethylamido)molybdenum), after a reaction on the surface. It has become C8H25MoN4 (with H from the slab, bonded to the surface's Ru). Within the slab 3 Ru–H bonds opened.", "structure_from": "r²SCAN+rVV10 in our DFT code relaxed it, after a search with a learned potential. That search was for the whole adsorbate and met this product on the way, so other products may lie lower, and the barrier to it wasn't calculated. In that functional it lies at -1.63 eV from the clean slab and the free adsorbate.", "series": ["Core levels of the products of the adsorption of compounds of Mo on Ru(0001), with a full layer of H in fcc hollows, changing the ligands", "Core levels of the products of the adsorption of the compounds M(NMe2)4 on Ru(0001), with a full layer of H in fcc hollows, changing the central atom M", "Core levels of the products of the adsorption of Mo(NMe2)4 on Ru(0001), changing how the surface is ended"], "slab": "The slab was cut from the bulk crystal, with 4 atomic layers. The lowest 2 are held at the bulk's places. Here its cell has 64 Ru, 40 H, Mo, 8 C and 4 N in all, on 1.01 nm², which makes 0.99 of the added species per nm².", "definition": "A binding energy is the energy that takes one electron out of that atom's core shell, with the other electrons relaxed and the nuclei held, as in the main line of an X-ray photoelectron spectrum (XPS). It counts from the Fermi level. For a shift from a gas, the clean face's work function is added. A shift is this line less the other, so that a positive one is a higher binding energy. Its initial-state part is the change in the depth of the shell's Kohn–Sham level without a hole, and its final-state part is the rest, which is negative where the hole is better screened. Satellites, multiplets and vibrations are left out.", "method": "Plane-wave PAW DFT in VASP 6.6.1, in r²SCAN, RPBE and PBEsol, all on that one structure, with a cutoff of 450 eV, real-space projectors, Gaussian smearing of 0.15 eV, a shifted 3×3 mesh, and the Coulomb kernel cut off across the vacuum. The PAW files are Ru, H, Mo_sv, C and N_GW. Each energy is the difference of two self-consistent total energies, with and without the hole (ΔSCF). The hole is spherical and has no spin, and the rest of the core is frozen. The runs have no spin. The electron goes to the Fermi level. Our own classical correction, for a charge and its mirror image with the calculated dipole, takes out the repulsion of the hole's periodic images. Charges are Bader's, from critic2, and count the hole's own. They're only a rough guide to a shift, since a hole makes its atom's basin swell, and the border between two atoms of one element moves easily. So a species' gain of Bader electrons overstates what the hole draws from the slab, most of all where its atom is bonded to the surface. A bond here is a distance within about 0.4 Å of the sum of two covalent radii.", "scale": "The calculation gives only differences, so each functional is made to match one measured line of each element, which no shift depends on: Mo 3d5/2 at 227.9 eV from the Fermi level in molybdenum (as given by the X-Ray Data Booklet); N 1s at 405.52 eV in NH3 gas (as given by Jana and Herbert, 2023); C 1s at 290.84 eV in CH4 gas (as given by Wang and Chong, 2025); Ru 3d5/2 at 280 eV from the Fermi level in ruthenium (as given by the X-Ray Data Booklet).", "known_errors": "Our lab check was on faces of metals, clean and with atoms or small molecules. r²SCAN missed 19 measured shifts of the substrate's own top atoms by 0.07 eV on average, or 20% of their mean size (RPBE by 0.06 eV and PBEsol by 0.06 eV), and by 0.1 at most, and had the right sign in 15 of the 15 of 0.2 eV or more. It missed 34 binding energies by 0.20 eV on average, or 0.05% (RPBE by 0.26 eV and PBEsol by 0.27 eV), and by 0.7 at most. In a change of those from one species or surface to another it missed by 0.29 eV, or 23% of the changes' mean size. That met our own marks. It had no case like this one, with such a species on this sort of substrate, so these values' errors may be larger. A transition metal's own line in a compound is less sure: r²SCAN missed 6 measured shifts of Ti, Cr, Fe and Co between gases by 0.45 eV on average, or 18% (HSE06 by 0.30 eV). The scale of Mo is set in a metallic crystal, and carries over to other materials less well. On such scales r²SCAN's binding energies of gases were off from measurements by -0.1 to +0.1 eV for Sn, -1.2 to -0.3 eV for Ti, -1.1 to -0.3 eV for Cr, +0.3 to +0.4 eV for Fe and +0.2 to +0.9 eV for Co (at most 0.3%), and no other element was tested. A distance between such a line and another element's has that error too, and shifts between like compounds should be surer. On the molecules by which we chose the PAW files, r²SCAN's shifts differed on average from those of all-electron PySCF, whose whole core relaxes, by 0.17 eV for Mo (3%; 4 molecules; 0.04 eV in the final-state part alone), 0.04 eV for N (1%; 8 molecules; 0.02 eV in the final-state part alone), 0.05 eV for C (1%; 10 molecules; 0.03 eV in the final-state part alone) and 0.34 eV for Ru (5%; 3 molecules; 0.07 eV in the final-state part alone). In tests on Al, Cu or Ru, a line moved by 0.02 eV on average and 0.07 at most with the holes twice as far apart, at the same coverage (6 holes, in PBEsol); by 0.01 eV on average and 0.02 at most with a finer k-mesh (6 holes, in PBEsol); by 0.04 eV on average and 0.14 at most with a cutoff of 600 eV and exact projectors (6 holes, in r²SCAN). At the top of a tall species the holes' distance moved one by 0.11 eV. No thicker slab of a metal was tested. No shift of a surface species from a free molecule was checked against measurements, and such a one also has the error of the face's vacuum level. The lines are for this coverage, and include the field of the species in the other cells. In three PBEsol tests outside metals, a quarter of the coverage moved a line by 0.14 to 0.37 eV, or 14 to 27% of the species' change to the vacuum level. A line also depends on its structure: bonds 0.02 Å shorter moved one molecule's Hf 4f by 0.22 eV.", "substrate": {"about": "Its own lines are of a hole in a supercell of 96 atoms of the bulk crystal, at the slab's calculated lattice. The scales' crystals have lattices of their own, so even a pure metal's line can differ a little from the one that sets its scale.", "binding_energy_eV": {"Ru 3d5/2": {"r²SCAN": 279.99, "RPBE": 280.0, "PBEsol": 279.99}}, "clean_face's_work_function_eV": {"r²SCAN": 5.0, "RPBE": 4.84, "PBEsol": 5.03}, "work_function_with_the_species_in_r²SCAN_eV": 2.97}, "lines": [{"line": "Mo 3d5/2", "atom": "Mo1", "which_is": "Mo in C8H25MoN4, bonded to 4 N, and to Ru of the surface", "atoms_like_it_with_itself": 1, "bond_lengths_ang": {"N": [1.96, 1.97, 2.02, 2.44], "surface Ru": [2.31]}, "height_over_the_clean_face's_outermost_heavy_atom_ang": 3.0, "binding_energy_eV": {"r²SCAN": 229.36, "RPBE": 229.2, "PBEsol": 229.17}, "shifts": [{"from": "free Mo(NMe2)4's Mo bonded to 4 N", "eV": {"r²SCAN": 0.86, "RPBE": 0.72, "PBEsol": 0.93}, "initial-state_part_in_r²SCAN_eV": 3.87, "final-state_part_in_r²SCAN_eV": -3.01}], "in_r²SCAN": {"bader_charge_without_and_with_the_hole_e": [1.82, 1.39], "species'_gain_of_bader_electrons_with_the_hole": 1.18, "correction_for_the_hole's_images_already_included_eV": 0.0}}, {"line": "N 1s", "atom": "N2", "which_is": "N in C8H25MoN4, bonded to H, 2 C and Mo", "atoms_like_it_with_itself": 1, "bond_lengths_ang": {"H": [1.03], "C": [1.47, 1.47], "Mo": [2.44]}, "height_over_the_clean_face's_outermost_heavy_atom_ang": 3.3, "binding_energy_eV": {"r²SCAN": 399.59, "RPBE": 399.59, "PBEsol": 399.63}, "shifts": [{"from": "free Mo(NMe2)4's N bonded to 2 C and Mo", "eV": {"r²SCAN": 1.52, "RPBE": 1.4, "PBEsol": 1.4}, "initial-state_part_in_r²SCAN_eV": 2.69, "final-state_part_in_r²SCAN_eV": -1.17}], "in_r²SCAN": {"bader_charge_without_and_with_the_hole_e": [-1.21, -1.24], "species'_gain_of_bader_electrons_with_the_hole": 0.62, "correction_for_the_hole's_images_already_included_eV": -0.03}}, {"line": "C 1s", "atom": "C3", "which_is": "C in C8H25MoN4, bonded to 3 H and N", "atoms_like_it_with_itself": 8, "bond_lengths_ang": {"H": [1.09, 1.1, 1.1], "N": [1.45]}, "height_over_the_clean_face's_outermost_heavy_atom_ang": 3.5, "binding_energy_eV": {"r²SCAN": 285.59, "RPBE": 285.57, "PBEsol": 285.54}, "shifts": [{"from": "free Mo(NMe2)4's C bonded to 3 H and N", "eV": {"r²SCAN": 0.02, "RPBE": -0.08, "PBEsol": 0.02}, "initial-state_part_in_r²SCAN_eV": 1.85, "final-state_part_in_r²SCAN_eV": -1.83}], "in_r²SCAN": {"bader_charge_without_and_with_the_hole_e": [0.31, -0.77], "species'_gain_of_bader_electrons_with_the_hole": 0.65, "range_of_the_like_atoms'_initial-state_shifts_from_this_one_eV": [-0.46, 0.54], "correction_for_the_hole's_images_already_included_eV": -0.03}}, {"line": "N 1s", "atom": "N4", "which_is": "N in C8H25MoN4, bonded to 2 C and Mo", "atoms_like_it_with_itself": 1, "bond_lengths_ang": {"C": [1.45, 1.45], "Mo": [2.02]}, "height_over_the_clean_face's_outermost_heavy_atom_ang": 3.5, "binding_energy_eV": {"r²SCAN": 397.6, "RPBE": 397.64, "PBEsol": 397.81}, "shifts": [{"from": "free Mo(NMe2)4's N bonded to 2 C and Mo", "eV": {"r²SCAN": -0.47, "RPBE": -0.56, "PBEsol": -0.42}, "initial-state_part_in_r²SCAN_eV": 1.59, "final-state_part_in_r²SCAN_eV": -2.06}], "in_r²SCAN": {"bader_charge_without_and_with_the_hole_e": [-1.19, -1.16], "species'_gain_of_bader_electrons_with_the_hole": 0.75, "correction_for_the_hole's_images_already_included_eV": -0.02}}, {"line": "N 1s", "atom": "N5", "which_is": "N in C8H25MoN4, bonded to 2 C and Mo", "atoms_like_it_with_itself": 2, "bond_lengths_ang": {"C": [1.45, 1.45], "Mo": [1.97]}, "height_over_the_clean_face's_outermost_heavy_atom_ang": 4.0, "binding_energy_eV": {"r²SCAN": 398.25, "RPBE": 398.26, "PBEsol": 398.44}, "shifts": [{"from": "free Mo(NMe2)4's N bonded to 2 C and Mo", "eV": {"r²SCAN": 0.19, "RPBE": 0.07, "PBEsol": 0.21}, "initial-state_part_in_r²SCAN_eV": 2.34, "final-state_part_in_r²SCAN_eV": -2.15}], "in_r²SCAN": {"bader_charge_without_and_with_the_hole_e": [-1.16, -1.15], "species'_gain_of_bader_electrons_with_the_hole": 0.82, "range_of_the_like_atoms'_initial-state_shifts_from_this_one_eV": [0.0, 0.11], "correction_for_the_hole's_images_already_included_eV": -0.03}}, {"line": "Ru 3d5/2", "atom": "Ru6", "which_is": "surface Ru bonded to 2 H and 9 Ru, and to Mo of the species", "atoms_like_it_with_itself": 1, "bond_lengths_ang": {"H": [1.81, 1.82], "Ru": "2.70 to 3.25", "species Mo": [2.31]}, "height_over_the_clean_face's_outermost_heavy_atom_ang": 0.7, "binding_energy_eV": {"r²SCAN": 280.01, "RPBE": 279.99, "PBEsol": 279.95}, "shifts": [{"from": "the substrate's own line", "eV": {"r²SCAN": 0.02, "RPBE": -0.01, "PBEsol": -0.04}, "initial-state_part_in_r²SCAN_eV": -0.23, "final-state_part_in_r²SCAN_eV": 0.25}], "in_r²SCAN": {"bader_charge_without_and_with_the_hole_e": [-0.05, -0.33], "correction_for_the_hole's_images_already_included_eV": 0.0}}, {"line": "Ru 3d5/2", "atom": "Ru7", "which_is": "surface Ru bonded to 2 H and 9 Ru", "atoms_like_it_with_itself": 2, "bond_lengths_ang": {"H": [1.84, 1.89], "Ru": "2.59 to 2.76"}, "height_over_the_clean_face's_outermost_heavy_atom_ang": 0.0, "binding_energy_eV": {"r²SCAN": 279.67, "RPBE": 279.69, "PBEsol": 279.68}, "shifts": [{"from": "the substrate's own line", "eV": {"r²SCAN": -0.32, "RPBE": -0.31, "PBEsol": -0.31}, "initial-state_part_in_r²SCAN_eV": -0.26, "final-state_part_in_r²SCAN_eV": -0.06}], "in_r²SCAN": {"bader_charge_without_and_with_the_hole_e": [0.06, -0.24], "correction_for_the_hole's_images_already_included_eV": 0.0}}], "agreement_of_the_functionals": {"shifts_whose_sign_they_agree_on": 4, "shifts_whose_sign_they_disagree_on": 0, "other_shifts_within_0.1_eV_of_zero_in_one_or_more": 3, "their_mean_span": "0.11 eV, or 23% of the shifts' mean size"}, "clean_face's_top_atoms'_binding_energies_in_r²SCAN_eV": ["Ru bonded to 3 H and 9 Ru, 0.0 Å deep: 279.77", "Ru bonded to 12 Ru, 2.1 Å deep: 280.10"], "structure": {"about": "In Å, with z along the outward normal. The atoms with lines are numbered, and the rest of the species and the slab's nearest atoms follow.", "cell_ang": [[10.788, 0.0, 0.0], [-5.394, 9.343, 0.0], [0.0, 0.0, 23.0]], "atoms": ["Mo1 0.00 0.00 0.00", "N2 0.26 2.41 0.23", "C3 -3.09 0.39 0.51", "N4 -0.23 -1.93 0.52", "N5 1.72 -0.08 0.95", "Ru6 0.05 -0.02 -2.31", "Ru7 1.35 2.23 -3.05", "H 0.29 2.59 -0.78", "C 1.51 2.93 0.78", "C -0.88 3.20 0.73", "H 1.61 2.63 1.83", "H 1.54 4.03 0.72", "H 2.36 2.54 0.22", "H -0.96 3.08 1.82", "H -1.80 2.87 0.26", "H -0.73 4.26 0.51", "C 1.70 -0.46 2.35", "C 3.09 0.12 0.53", "H 0.76 -0.93 2.62", "H 1.86 0.42 3.00", "H 2.51 -1.17 2.56", "H 3.63 -0.84 0.50", "H 3.15 0.56 -0.46", "H 3.62 0.78 1.23", "C -1.48 -2.61 0.80", "C 0.85 -2.89 0.62", "H -1.51 -2.96 1.85", "H -2.34 -1.97 0.62", "H -1.59 -3.50 0.16", "H 0.92 -3.28 1.65", "H 1.81 -2.45 0.34", "H 0.68 -3.76 -0.03", "C -1.57 0.51 2.34", "N -1.70 0.38 0.90", "H -0.56 0.81 2.63", "H -1.81 -0.44 2.85", "H -2.26 1.27 2.71", "H -3.22 -0.01 -0.49", "H -3.50 1.41 0.52", "H -3.68 -0.22 1.21", "H 1.54 -0.94 -1.85", "H -1.45 -0.93 -1.86", "H 2.73 1.52 -2.06", "H 1.39 3.81 -2.02", "H -4.03 -0.89 -2.04", "H 0.04 -3.21 -2.03", "H -2.64 1.50 -2.04", "H 4.12 -0.89 -2.02", "H -1.28 3.81 -2.02", "H 2.73 6.14 -2.00", "Ru 0.05 3.02 -5.14", "Ru 1.37 0.67 -5.13", "Ru -1.26 2.23 -3.04", "Ru 2.74 3.02 -5.12", "Ru -2.62 -0.09 -3.04", "H 2.77 -3.20 -1.99", "Ru 0.05 4.57 -3.03", "Ru 2.72 -0.09 -3.04", "Ru 2.75 4.59 -3.02", "H 6.81 3.80 -1.97", "Ru 4.12 2.26 -3.04", "Ru 1.40 -2.41 -3.03", "Ru -1.30 -2.41 -3.03", "H 5.45 1.44 -1.97"]}, "run_times": ["the ground state of a slab in VASP, in PBEsol and then RPBE and then r²SCAN (117 atoms): 2,271 s on 16 vCPUs (AMD EPYC).", "a core hole of a slab in VASP, in PBEsol and then RPBE and then r²SCAN, 7 runs (117 atoms): 2,107 to 2,779 s each on 16 vCPUs (AMD EPYC)."]}